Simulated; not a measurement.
{"formula": "CaAgAl3", "space_group": "Cmcm", "property": "optical response and colour of a metal", "method": {"name": "r²SCAN", "program": "dft", "known_error": "In our tests on 21 metals, its reflectance near 633 nm missed the measured one by 4 percentage points in the median, but by 19 to 28 in copper, TiN and AuAl₂, and in an earlier test by 38 in VN."}, "notes": ["The spectrum is that of independent particles, without local fields or spin–orbit coupling. The free electrons' damping isn't calculated, but taken as 0.1 eV. The transitions between bands are smeared by 0.1 eV, and their lifetimes, which would smooth peaks and dips, are left out.", "A reflectance is a flat surface's at normal incidence, and the colour is that of its mirror reflection in daylight. They and ε are means over polarisations. The film is free-standing and has that mean ε, and the sunlight is AM1.5G. The sphere is far smaller than the wavelength, and a value for a range is a mean over photon energy.", "r²SCAN puts the filled d bands of Ag too high, so any transitions from them begin too low, in a true metal by some tenths of an eV.", "The lowest plasmon is taken as the first energy at which ε₁ rises through zero with an ε₂ under 2, or under 5 if that zero is sharp. The strongest peak of energy loss can lie far higher. Over 8 eV ε₁ often grazes zero, so the plasmon can be many eV wide, and another zero could have counted. Its energy hasn't been tested against measurement."], "structure": {"cell": {"a": 5.917, "b": 11.739, "c": 5.886}, "sites": [["Ca", "4c", 0, 0.2494, 0.25], ["Ag", "4c", 0, 0.6392, 0.25], ["Al", "4c", 0, 0.8579, 0.25], ["Al", "8e", 0.249, 0, 0]], "relaxed_in": "r²SCAN", "starting_structure": "a calculated one from the Open Quantum Materials Database"}, "values": {"unscreened_plasma_energy_of_free_electrons_eV": 5.05, "least_unscreened_plasma_energy_over_polarisations_eV": 4.6, "polarisation_of_plasmon_and_onset": "along c", "lowest_plasmon_eV": 12.53, "interband_onset_eV": null, "reflectance_percent": {"450 nm": 58, "550 nm": 55, "633 nm": 55, "650 nm": 54}, "permittivity_at_633_nm": {"ε1": 1.2, "ε2": 22}, "interband_ε2": {"0.5 eV": 61, "0.75 eV": 37, "1 eV": 20, "1.25 eV": 15, "1.5 eV": 19, "2 eV": 22, "3 eV": 17, "5 eV": 3.8}, "colour_CIELAB": {"L*": 79, "a*": 2, "b*": -2, "C*": 3}, "sunlight_absorbed_by_an_opaque_piece_percent": 38, "daylight_through_a_10_nm_film_percent": 22, "width_of_hyperbolic_range_eV": 0.0, "absorption_of_a_small_sphere_in_water_um2_per_um3": {"400 to 700 nm": 13, "700 to 1350 nm": 6.5}, "mean_interband_ε2_from_800_to_2500_nm": 27}, "ground_state": {"method": "r²SCAN", "program": "dft", "energy_above_hull_meV_per_atom": 3, "magnetic_order": "none"}, "notes_on_the_results": {"notes": ["The free electrons' plasma energy is 5.05 eV (5.2 along a, 4.6 along b and 5.3 along c). The plasmon is given for light polarised along c, where the crystal conducts best. With the transitions between bands, the lowest plasmon lies at 12.53 eV, where that polarisation's ε₁ rises through zero and ε₂, with the free electrons' part, is 0.42.", "Up to 8 eV, the mean ε₂ of the transitions between bands has a local peak of 22 at 2.0 eV. For light polarised along c, the ε₂ of the transitions between bands is already over 1 at 0.3 eV, the lowest energy that is looked at, so no onset is given. A clear window, in which it stays under 1 just above the plasmon, is looked for only where the plasmon lies under 5 eV.", "At 633 nm, by axis, ε is −1.7 + 21i along a, 7.6 + 23i along b and −2.2 + 21i along c. Depending on the polarisation, it reflects 56% along a, 52% along b and 57% along c, a contrast of 5 points.", "The absorption of a small sphere of it in water has no strong, clear peak between 0.5 and 5 eV, but rises to 116 μm² per μm³ by 5 eV. The sphere's plasmon needs ε₁ near −3.5 and a small ε₂.", "From 1.38 eV to 2.74 eV, ε₁ is negative for one polarisation and positive for another. But to count as hyperbolic it has to be larger in size than ε₂ in both, and no such range is 0.05 eV wide. Within that stretch it comes nearest at 1.64 eV, where ε is −6.0 + 22i along a, 9.4 + 14i along b and −6.3 + 21i along c."]}, "run_times": {"this_property": ["r²SCAN single point with independent-particle optics (10 atoms, 288 k-points, 144-point k-mesh for the optics, 109 bands, k·p interpolation between the k-points): 83 s on 4 vCPUs (AMD EPYC)."]}}